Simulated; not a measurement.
{"formula": "Sc5MgPt6", "space_group": "Immm", "property": "orbital make-up of the electronic states", "method": {"name": "r²SCAN, with Löwdin's projections of the states", "program": "our DFT code", "known_error": "In our tests on 61 crystals, our DFT code and VASP agreed within 0.05 eV on a centre and 1 point on a share nine times in ten, but another choice of orbitals often changes a share by 10 to 60% of itself, and typically moves a centre by 0.1 eV, or by 0.3 for an early metal's d and 0.7 for a metal's p."}, "notes": ["Our DFT code projects the states on free atoms' orbitals, made orthogonal by Löwdin's method, and our own script averages over energy, so counts and shares are approximate.", "A shell's centre is the mean energy of the middle 80% of its filled states, over all its element's atoms, and its marks are the means around their 10% and 90% points. Its count includes its share of the bonds, so a formally empty shell has one too.", "Energies are from the Fermi level, and states are counted down to −12 eV, or −17 for Sc 3d. A shell may have gaps between its marks, so its centre is a mean and needn't be a level. Weight in a distant band can pull a mark far out, and the centre too.", "Densities of states are of both spins, and are converged to about 5%, except beside narrow peaks and in dips. Those at the Fermi level are averaged over about 0.1 eV, so beside a steep edge they take in its tail.", "The rest of the states lies in shells that aren't named, such as most elements' outer s, or in no orbital, as between the atoms. Most metals' empty p shells aren't projected on, so their neighbours' counts and shares take in part of that weight.", "The d shell of Sc is wide enough to take in part of the neighbours' states, so its weight in the filled states and at the Fermi level can be too high.", "These states are calculated without spin–orbit coupling, which would split Pt 5d."], "values": {"filled_shells": {"Sc 3d": {"electrons_per_atom": 1.8, "centre_eV": -3.1, "lower_mark_eV": -5.3, "upper_mark_eV": -0.4}, "Pt 5d": {"electrons_per_atom": 9.1, "centre_eV": -3.73, "lower_mark_eV": -5.0, "upper_mark_eV": -2.2}}, "states_at_the_fermi_level_per_eV_per_atom": 0.47, "mean_states_per_eV_per_atom_in_ranges_from_the_fermi_level": {"−1.5 to 0 eV": 0.4, "−0.3 to 0 eV": 0.5, "0 to 0.3 eV": 0.46, "0 to 1.5 eV": 0.77}, "shares_at_the_fermi_level_percent": {"Sc 3d": 41, "Pt 5d": 24, "the rest": 35}, "states_at_the_fermi_level_per_eV_per_atom_of_its_element": {"Sc 3d": 0.47, "Pt 5d": 0.22}}, "structure": {"cell": {"a": 4.627, "b": 6.506, "c": 13.881}, "sites": [["Sc", "2a", 0, 0, 0], ["Sc", "4i", 0, 0, 0.3385], ["Sc", "4j", 0.5, 0, 0.1671], ["Mg", "2d", 0.5, 0, 0.5], ["Pt", "4h", 0, 0.2579, 0.5], ["Pt", "8l", 0, 0.2465, 0.1701]], "relaxed_in": "r²SCAN", "starting_structure": "a calculated one from the Alexandria database"}, "ground_state": {"method": "r²SCAN", "program": "our DFT code", "energy_above_hull_meV_per_atom": 7, "magnetic_order": "none"}, "notes_on_the_results": {"notes": ["Within 1.5 eV of the Fermi level the density of states, per eV and atom and averaged over about 0.1 eV, is highest (1.39) at +1.45 eV. Within 1.5 eV of the Fermi level it is lowest (0.30) at −1.40 eV."]}, "run_times": {"this_property": ["Our DFT code, r²SCAN single point with density of states (12 atoms, 8×8×8 k-mesh, 15×15×15 k-mesh for the density of states): 53 s on 16 vCPUs (AMD EPYC)."]}}